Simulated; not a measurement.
{"formula": "Zr3Au4Zn2", "space_group": "C2/m", "property": "relaxed structure and formation energy", "method": {"name": "r²SCAN", "program": "our DFT code", "known_error": "On alloys and other crystals with few anions or none in our tests, it missed measured formation enthalpies by 0.05 eV per atom and volumes by 1.5% on average. Its competing phases and elements may have used any of our builds. Put on one zero, their energies agreed within 0.13 meV per atom in nine of ten, but about one magnetic run in fifty ended in another state."}, "notes": ["A learned potential took the relaxation's first steps, and DFT finished it. No distortion of lower symmetry was looked for, except any that an order of spins or orbitals brings, so the crystal may be unstable against one.", "The values with spin–orbit coupling rest on a further run, with no atom moved and the spins started along c. All the others leave it out. In our tests on six compounds, our DFT code and VASP differed by 0.01 eV per atom on average in the coupling's effect on the formation energy.", "The hull is built from a list of measured and predicted phases of these elements, in the same method. Most of those were relaxed by a learned potential and then loosely by DFT, which in a few left the potential's cell as it was.", "In our tests the cohesive energies of 22 transition metals missed by 0.4 eV per atom on average, and a compound carries its elements' errors in proportion.", "The states at the Fermi level are averaged over about 0.1 eV.", "A label such as Zr1 counts that element's sites, in the structure's order.", "The formation energy is relative to ω-Zr (lower in r²SCAN than its usual form), fcc Au and hcp Zn.", "Our list of phases has no other structure of this formula, so none was compared."], "caution": "Some of these results are doubtful; see the notes after them.", "structure": {"cell": {"a": 9.898, "b": 4.615, "c": 8.489, "beta": 124.25}, "sites": [["Zr", "2a", 0, 0, 0], ["Zr", "4i", 0.3354, 0, 0.3315], ["Au", "4i", 0.0639, 0, 0.3899], ["Au", "4i", 0.2874, 0, 0.9425], ["Zn", "4i", 0.3875, 0, 0.7176]], "relaxed_in": "r²SCAN", "before_relaxation": {"source": "a calculated one from the Alexandria database", "space_group": "C2/m", "cell": {"a": 9.992, "b": 4.658, "c": 8.555, "beta": 124.42}, "sites": [["Zr", "2a", 0, 0, 0], ["Zr", "4i", 0.3355, 0, 0.3317], ["Au", "4i", 0.0638, 0, 0.3898], ["Au", "4i", 0.2874, 0, 0.943], ["Zn", "4i", 0.3877, 0, 0.7177]]}}, "values": {"formation_energy_eV_per_atom": -0.575, "energy_above_hull_meV_per_atom": 0, "cohesive_energy_eV_per_atom": 4.32, "band_gap_eV": 0.0, "states_at_fermi_level_per_eV_per_atom": 0.33, "unenhanced_sommerfeld_coefficient_mJ_per_K2_per_mol_of_atoms": 0.79, "density_g_per_cm3": 12.35, "volume_Å3_per_atom": 17.81, "magnetic_order": "ferrimagnetic", "kind_of_order_is_decided_in_this_method": false, "net_moment_μB_per_formula_unit": 0.01, "formation_energy_with_spin_orbit_eV_per_atom": -0.607, "band_gap_with_spin_orbit_eV": 0.0, "states_at_fermi_level_with_spin_orbit_per_eV_per_atom": 0.34, "dimensions_of_bonding": 3, "is_polar": false, "nearest_neighbours_Å": {"Au–Zn": 2.6, "Zr–Zr": 2.88}, "neighbours": {"Zr1": "2 Zr at 2.90 Å, 8 Au (4 at 2.97, 2 at 3.00 and 2 at 3.15 Å) and 4 Zn at 3.05 Å", "Zr2": "2 Zr at 2.88 and 2.90 Å, 8 Au at 2.99 to 3.07 Å and 4 Zn (1 at 3.00, 1 at 3.02 and 2 at 3.05 Å)", "Au1": "3 Zn (2 at 2.62 and 1 at 2.82 Å), 2 Au at 2.79 and 3.00 Å and 6 Zr at 2.99 to 3.07 Å", "Au2": "2 Zn at 2.60 and 2.87 Å, 3 Au (2 at 2.76 and 1 at 3.00 Å) and 6 Zr at 2.97 to 3.15 Å", "Zn": "5 Au at 2.60 to 2.87 Å and 6 Zr (1 at 3.00, 1 at 3.02 and 4 at 3.05 Å)"}, "shortest_distances_of_other_pairs_Å": {"Zn–Zn": 3.88}, "lowest_mixture_of_other_formulas": [{"formula": "ZrAuZn", "space_group": "P6_3/mmc", "share_of_atoms": 0.667, "formation_energy_eV_per_atom": -0.536, "structure_is_from": "Alexandria"}, {"formula": "ZrAu2", "space_group": "I4/mmm", "share_of_atoms": 0.333, "formation_energy_eV_per_atom": -0.637, "structure_is_from": "the Materials Project"}], "energy_above_that_mixture_meV_per_atom": -5}, "notes_on_the_results": {"notes": ["The relaxed crystal is itself among the listed phases, one from Alexandria.", "The magnetic order is undecided, since the lowest states are too close to rank with confidence. DFT often gives a metal weak moments that the real one lacks, so this one's may not be real."]}, "run_times": {"relaxation_and_ground_state": ["The learned potential PET-MAD, first guess at the structure, which DFT may not use (9 atoms): 11 s on 4 vCPUs (Intel Xeon).", "Our DFT code, r²SCAN single point, 2 runs (9 atoms): 12 s (240 k-points, light settings) and 23 s (60 k-points, spin-polarised) on 4 vCPUs (AMD EPYC).", "Our DFT code, r²SCAN single point, 9 runs (spin-polarised): from 13 s (9 atoms, 240 k-points, light settings) to 45 s (18 atoms, 288 k-points) on 16 vCPUs (AMD EPYC), summing to 3.8 min.", "Our DFT code, r²SCAN relaxation, 3 runs (spin-polarised): from 45 s (9 atoms, 240 k-points, 6 steps) to 88 s (18 atoms, 288 k-points, 4 steps) on 16 vCPUs (AMD EPYC), summing to 3.3 min.", "Our DFT code, r²SCAN single point with band energies (9 atoms, 576 k-points, bands at 403 k-points, spin-polarised): 43 s on 16 vCPUs (AMD EPYC).", "Our DFT code, r²SCAN single point with density of states (9 atoms, 120 k-points, 960-point k-mesh for the density of states, spin-polarised): 20 s on 16 vCPUs (AMD EPYC).", "Our DFT code, r²SCAN+SOC single point with density of states (9 atoms, 120 k-points, 960-point k-mesh for the density of states): 71 s on 16 vCPUs (AMD EPYC).", "Together these used 2.5 vCPU-hours."]}}